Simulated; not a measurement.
{"material": "amorphous SiO₂/largely crystalline HfO₂ with an oxide layer of 50% Ba and 50% In", "family": "dipole layers between amorphous silica and largely crystalline hafnia", "design": {"dopant": "In", "codopant": "Ba", "share": 50}, "added_cations_1e14_per_cm2": {"Ba": 3.63, "In": 3.63}, "method": "Learned potentials made this structure. NEP89 quenched the two films, and PET-MAD relaxed them, and then, with every mass set to 25 u, melted the middle of the stack at 5000 K, held it at 3200 K for 4.5 ps, cooled it to 1400 K in 9 ps and then to 100 K, and relaxed it. r²SCAN at 500 eV (PAW, Γ point, dipole correction) then relaxed it for up to 12 steps, towards 0.12 eV/Å. Atoms tagged 0 stayed where the potentials put them, and those tagged 2 moved as one body. The undoped stacks' and crystalline oxides' values were calculated beforehand in the DFT code, with the same PAW files. A threshold shift is the vacuum step of a blank, which is the same stack with a layer of HfO₂, less this stack's.", "check_against_measurements": "This method missed its check: for six elements, differences between mean shifts were 0.32 V off, where 0.25 was allowed and predicting no change gives 0.44. That supports a large change's direction, and not its size. The other quantities are unchecked. No measured shift was compared for Ba. No measured shift was compared for In.", "limits": "There is no silicon channel, gate metal or fixed charge, and the layer was put at the interface by hand. The potentials have no explicit long-range electrostatics. PET-MAD's energies favour large dipoles more than r²SCAN's do, so it probably exaggerates differences between layers. The slab's free faces can set its gap. The melt's height is fixed by an assumed volume for each oxide, which the added thickness mostly repeats.", "note": "This is one small glass. Its step scatters from glass to glass by 0.6 to 1.2 V, depending on the layer, so only the mean of many is a prediction. A state's shares are as the DFT code divides it among the atoms, and another division would give other shares.", "zero_of_the_shifts": "The blank only adds HfO₂ to HfO₂, which should shift nothing, yet its vacuum step lies 0.26 ± 0.05 V from that of the stack with no layer, for an unknown cause. So the zero of these shifts is unsure by about that much, and those from the blank were mostly more negative than the measured ones.", "threshold_shift_of_all_cells_V": {"mean": -0.942, "standard_error": 0.076, "cells": 127, "mean_from_the_stack_with_no_layer": -0.672}, "r2SCAN": {"vacuum_step_hafnia_less_silica_eV": -1.312, "slab_gap_eV": 2.945, "highest_filled_state_shares": {"Si": 0.0, "O": 0.94, "Hf": 0.0, "Ba": 0.04, "In": 0.01}, "lowest_empty_state_shares": {"Si": 0.03, "O": 0.54, "Hf": 0.07, "Ba": 0.04, "In": 0.32}, "threshold_shift_V": -0.6, "largest_force_left_eV_per_angstrom": 0.125, "dopants": {"Ba": {"effective_coordination_number": 5.73, "oxygen_bond_angstrom": 2.684, "share_of_its_oxygens_on_Si": 0.43, "share_of_its_oxygens_on_Hf": 0.57}, "In": {"effective_coordination_number": 4.98, "oxygen_bond_angstrom": 2.172, "share_of_its_oxygens_on_Si": 0.39, "share_of_its_oxygens_on_Hf": 0.56}}, "Si_O_Si_bridges": 44, "oxygens_on_one_Si": 8, "O_O_bonds": 0}, "structure_from_the_learned_potentials": {"cell_angstrom": [10.5, 10.5, 29.0], "elements": "Si Si O O O O Si Si O Si Si Si O O Si O O O O O Si Si Si O Si Si O O Si Si O Si O O O O O Si Si O O O O O O O O O O O Si O Si O O O Si O O O Si O O O O O O O O Si Si O O O O O O O O Hf Hf O Hf Hf O O Hf O O Hf Hf O O O Hf O O O O O O O Hf O O Hf Hf Hf Hf O O Hf Hf O O O Hf Hf O O O O O O Hf O O Hf Hf O O O O Hf O O Hf O O O Hf O Hf O Ba In Ba O O O In O In Ba O O O Ba O In O O", "tags": "010100010111011111010101011000001110111100011011101101011010000110011010122222112222222112211212121211111112222112212221112122121212211111221111111111111111111111", "positions_angstrom": [[0.085, 1.847, 6.114], [1.021, 8.101, 9.116], [5.733, 1.923, 8.776], [3.198, 4.072, 12.062], [9.48, 2.924, 5.483], [9.494, 8.159, 6.054], [8.336, 3.964, 6.109], [0.744, 9.654, 11.807], [6.788, 7.422, 5.824], [2.913, 2.824, 11.052], [6.859, 2.058, 9.937], [3.595, 10.461, 12.132], [6.843, 3.628, 5.535], [5.272, 7.175, 12.335], [4.252, 7.599, 11.196], [2.421, 0.183, 18.155], [9.968, 0.093, 11.292], [10.115, 8.685, 12.64], [8.656, 5.58, 6.005], [7.606, 9.837, 12.602], [0.212, 9.227, 6.405], [0.175, 3.754, 11.003], [4.4, 2.756, 8.381], [9.27, 3.526, 11.773], [8.275, 7.118, 6.486], [8.753, 7.114, 9.594], [1.294, 8.896, 10.498], [4.267, 8.167, 5.042], [3.259, 9.254, 5.793], [3.869, 7.798, 8.161], [1.657, 8.867, 5.681], [5.261, 3.991, 5.796], [6.467, 1.102, 11.174], [8.285, 5.819, 10.463], [2.492, 5.078, 17.829], [4.216, 2.88, 5.171], [2.887, 6.682, 11.548], [6.483, 0.549, 12.707], [0.049, 1.269, 15.655], [3.546, 3.277, 9.64], [1.594, 2.156, 5.565], [10.28, 0.24, 5.918], [2.362, 7.375, 8.589], [4.665, 7.557, 9.584], [2.022, 10.234, 12.633], [8.092, 7.309, 8.106], [8.35, 1.695, 9.369], [3.611, 1.444, 11.476], [6.918, 3.603, 10.429], [3.715, 9.208, 7.363], [7.958, 4.478, 11.33], [8.428, 8.449, 10.491], [5.203, 6.975, 5.722], [7.404, 4.666, 12.796], [8.313, 3.641, 7.69], [6.823, 1.677, 13.79], [8.878, 9.413, 11.709], [0.012, 2.103, 7.715], [10.358, 7.003, 9.369], [4.516, 6.73, 7.161], [3.172, 1.799, 5.842], [5.078, 5.465, 5.096], [3.427, 1.845, 7.453], [0.826, 5.095, 11.647], [10.144, 3.82, 9.484], [3.462, 0.288, 5.285], [4.916, 3.97, 7.408], [3.872, 9.201, 11.21], [1.309, 2.594, 11.06], [9.313, 2.744, 8.584], [2.244, 5.438, 12.373], [0.502, 9.185, 8.023], [7.747, 2.505, 16.532], [4.314, 4.354, 22.145], [1.838, 2.598, 23.902], [4.646, 6.103, 23.956], [9.896, 2.596, 23.957], [1.838, 6.101, 23.903], [1.608, 0.864, 15.383], [9.542, 6.03, 18.419], [3.204, 9.6, 22.429], [7.086, 9.602, 23.901], [5.792, 7.849, 23.531], [0.54, 4.346, 23.532], [4.314, 0.851, 22.146], [1.786, 7.851, 21.944], [0.539, 7.847, 23.531], [4.552, 10.272, 16.603], [9.701, 1.749, 14.368], [0.542, 0.847, 23.532], [8.454, 9.599, 22.429], [7.438, 4.915, 15.276], [5.747, 9.494, 20.085], [9.566, 0.848, 22.144], [6.349, 4.164, 16.731], [7.037, 7.847, 21.944], [7.07, 9.573, 15.432], [1.838, 9.599, 23.902], [10.323, 1.182, 19.082], [7.088, 6.102, 23.904], [0.531, 8.363, 17.976], [3.016, 9.629, 20.334], [6.857, 4.543, 19.892], [5.171, 1.121, 18.849], [4.947, 5.726, 16.482], [1.691, 7.966, 19.73], [1.666, 4.557, 19.712], [3.203, 6.103, 22.43], [5.789, 0.85, 23.532], [4.646, 9.6, 23.956], [7.084, 2.599, 23.901], [4.366, 9.69, 18.535], [9.557, 9.711, 18.631], [9.897, 6.097, 23.954], [1.786, 4.35, 21.946], [2.277, 7.981, 15.412], [8.453, 2.597, 22.43], [8.454, 6.098, 22.429], [4.644, 2.603, 23.958], [8.249, 9.576, 20.287], [2.427, 2.656, 20.041], [3.123, 7.91, 18.278], [9.564, 4.346, 22.146], [7.826, 2.639, 20.12], [3.204, 2.602, 22.429], [7.036, 0.849, 21.945], [10.356, 4.055, 18.959], [5.789, 4.351, 23.533], [9.104, 2.564, 18.13], [7.034, 4.351, 21.946], [8.232, 6.079, 20.267], [1.786, 0.852, 21.945], [9.565, 7.849, 22.142], [6.927, 7.878, 19.73], [0.426, 9.523, 20.177], [3.008, 6.086, 20.243], [6.81, 0.738, 19.833], [5.26, 2.782, 15.821], [4.315, 7.852, 22.143], [9.896, 9.597, 23.956], [1.595, 0.737, 19.89], [7.974, 4.573, 18.146], [4.365, 6.226, 18.41], [5.345, 4.192, 18.612], [4.959, 8.244, 15.08], [6.371, 0.889, 16.0], [3.123, 2.401, 17.016], [8.456, 7.848, 18.284], [10.257, 6.006, 16.574], [0.035, 2.502, 16.731], [1.735, 6.118, 16.022], [2.264, 5.515, 13.983], [1.695, 9.56, 16.515], [5.156, 4.894, 13.694], [5.604, 7.934, 18.113], [0.482, 6.326, 19.793], [10.046, 10.343, 16.457], [8.946, 8.115, 15.226], [4.942, 10.495, 13.109], [8.259, 3.218, 14.318], [5.703, 6.245, 20.008], [7.994, 0.619, 18.227]]}, "structure_after_r2SCAN": {"cell_angstrom": [10.5, 10.5, 29.0], "elements": "Si Si O O O O Si Si O Si Si Si O O Si O O O O O Si Si Si O Si Si O O Si Si O Si O O O O O Si Si O O O O O O O O O O O Si O Si O O O Si O O O Si O O O O O O O O Si Si O O O O O O O O Hf Hf O Hf Hf O O Hf O O Hf Hf O O O Hf O O O O O O O Hf O O Hf Hf Hf Hf O O Hf Hf O O O Hf Hf O O O O O O Hf O O Hf Hf O O O O Hf O O Hf O O O Hf O Hf O Ba In Ba O O O In O In Ba O O O Ba O In O O", "tags": "010100010111011111010101011000001110111100011011101101011010000110011010122222112222222112211212121211111112222112212221112122121212211111221111111111111111111111", "positions_angstrom": [[0.085, 1.847, 6.114], [1.038, 8.127, 9.121], [5.733, 1.923, 8.776], [3.247, 4.368, 12.006], [9.48, 2.924, 5.483], [9.494, 8.159, 6.054], [8.336, 3.964, 6.109], [0.824, 9.79, 11.732], [6.788, 7.422, 5.824], [2.937, 3.063, 11.08], [6.911, 2.125, 9.864], [3.665, 10.695, 12.096], [6.843, 3.628, 5.535], [5.445, 7.662, 12.251], [4.356, 7.933, 11.138], [2.611, 0.956, 17.947], [10.07, 0.249, 11.192], [10.171, 8.868, 12.571], [8.656, 5.58, 6.005], [7.722, 10.074, 12.591], [0.212, 9.227, 6.405], [0.197, 4.003, 10.982], [4.4, 2.756, 8.381], [9.308, 3.924, 11.826], [8.275, 7.118, 6.486], [8.745, 7.254, 9.599], [1.361, 8.96, 10.467], [4.267, 8.167, 5.042], [3.259, 9.254, 5.793], [3.869, 7.798, 8.161], [1.657, 8.867, 5.681], [5.261, 3.991, 5.796], [6.521, 1.321, 11.191], [8.196, 6.036, 10.509], [2.666, 5.78, 17.625], [4.216, 2.88, 5.171], [3.046, 6.969, 11.564], [6.567, 0.784, 12.72], [0.256, 1.91, 15.418], [3.556, 3.351, 9.616], [1.594, 2.156, 5.565], [10.28, 0.24, 5.918], [2.362, 7.375, 8.589], [4.716, 7.71, 9.546], [2.091, 10.376, 12.562], [8.092, 7.309, 8.106], [8.374, 1.64, 9.318], [3.638, 1.718, 11.584], [7.108, 3.706, 10.134], [3.715, 9.208, 7.363], [7.9, 4.611, 11.217], [8.464, 8.644, 10.433], [5.203, 6.975, 5.722], [7.071, 4.538, 12.554], [8.313, 3.641, 7.69], [6.911, 1.916, 13.781], [8.947, 9.611, 11.638], [0.012, 2.103, 7.715], [10.348, 7.069, 9.407], [4.516, 6.73, 7.161], [3.172, 1.799, 5.842], [5.078, 5.465, 5.096], [3.427, 1.845, 7.453], [0.912, 5.386, 11.462], [10.099, 3.851, 9.492], [3.462, 0.288, 5.285], [4.916, 3.97, 7.408], [3.952, 9.529, 11.045], [1.33, 2.849, 11.127], [9.313, 2.744, 8.584], [2.282, 5.727, 12.279], [0.502, 9.185, 8.023], [7.919, 3.194, 16.346], [4.498, 5.128, 21.908], [2.022, 3.372, 23.666], [4.831, 6.877, 23.72], [10.08, 3.37, 23.72], [2.022, 6.875, 23.666], [1.814, 1.546, 15.102], [9.736, 6.791, 18.241], [3.388, 10.374, 22.193], [7.27, 10.376, 23.664], [5.976, 8.623, 23.294], [0.724, 5.12, 23.295], [4.498, 1.625, 21.909], [1.97, 8.625, 21.707], [0.723, 8.621, 23.294], [4.425, 10.78, 16.301], [9.833, 2.288, 14.161], [0.726, 1.62, 23.296], [8.639, 10.373, 22.193], [7.544, 5.511, 14.936], [5.938, 10.284, 19.846], [9.75, 1.622, 21.908], [6.561, 4.858, 16.503], [7.221, 8.621, 21.707], [7.166, 10.202, 15.536], [2.022, 10.372, 23.666], [10.558, 1.968, 18.863], [7.272, 6.876, 23.667], [0.761, 9.059, 17.748], [3.232, 10.382, 20.087], [7.064, 5.29, 19.655], [5.586, 1.734, 18.237], [5.135, 6.389, 16.311], [1.882, 8.705, 19.497], [1.855, 5.296, 19.498], [3.387, 6.877, 22.193], [5.973, 1.623, 23.295], [4.83, 10.373, 23.72], [7.268, 3.372, 23.665], [4.535, 10.373, 18.306], [9.821, 10.448, 18.392], [10.081, 6.871, 23.718], [1.97, 5.124, 21.71], [2.464, 8.558, 15.159], [8.637, 3.37, 22.194], [8.638, 6.872, 22.192], [4.828, 3.377, 23.721], [8.444, 10.354, 20.05], [2.668, 3.412, 19.833], [3.316, 8.614, 18.05], [9.748, 5.119, 21.909], [8.013, 3.384, 19.874], [3.388, 3.376, 22.193], [7.22, 1.623, 21.708], [10.559, 4.806, 18.728], [5.973, 5.125, 23.296], [9.349, 3.312, 17.872], [7.218, 5.125, 21.71], [8.424, 6.847, 20.04], [1.971, 1.626, 21.708], [9.749, 8.622, 21.906], [7.115, 8.639, 19.509], [0.642, 10.282, 19.944], [3.209, 6.829, 20.011], [7.083, 1.465, 19.554], [5.429, 3.46, 15.639], [4.499, 8.625, 21.906], [10.08, 10.371, 23.72], [1.8, 1.512, 19.662], [8.166, 5.34, 17.9], [4.555, 6.917, 18.225], [5.541, 4.895, 18.426], [5.219, 8.746, 14.998], [6.412, 1.519, 16.011], [3.224, 3.164, 16.727], [8.661, 8.613, 18.085], [10.37, 6.71, 16.38], [0.244, 3.194, 16.449], [1.826, 6.757, 15.813], [2.21, 5.846, 13.885], [2.11, 10.255, 16.23], [5.128, 5.516, 13.6], [5.782, 8.649, 17.912], [0.686, 7.064, 19.602], [10.318, 11.03, 16.285], [9.12, 8.861, 15.168], [5.024, 10.7, 13.06], [8.245, 3.604, 14.132], [5.907, 6.988, 19.794], [8.301, 1.366, 18.0]]}, "run_times": ["melt and quench of 2 cells with the learned potential PET-MAD, 64 runs (162 atoms): 2,210 to 11,181 s each on 4 vCPUs (AMD EPYC, Intel Xeon).", "r²SCAN relaxation, 127 runs (162 atoms): 112 to 1,257 s each on 16 vCPUs (AMD EPYC, Intel Xeon).", "HSE06 single point, 4 runs (162 atoms): 539 to 985 s each on 16 vCPUs (AMD EPYC, Intel Xeon)."]}